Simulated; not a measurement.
{"formula": "Ba3MgGe2", "space_group": "Ibam", "property": "Seebeck coefficient against doping and temperature", "of": {"carriers": "electrons"}, "method": {"name": "Boltzmann equation at a constant relaxation time, on r²SCAN's bands with spin–orbit coupling", "program": "The DFT code and BoltzTraP2 26.3.1", "known_error": "In our tests on 18 doped crystals with gaps under 1 eV in r²SCAN, it missed 76 measured coefficients by 24 μV/K in the median, and nine in ten by under 100."}, "notes": ["BoltzTraP2 interpolated the bands from 144 k-points that symmetry leaves distinct, and misses further points near the edges by about 3 meV.", "The undoped values hang on the gap, and the coefficient above all on the assumption that electrons and holes have the same relaxation time. At 300 K they hold only for a perfect crystal, since a real one's defects can outnumber so few carriers.", "Each mass is that of one parabolic band with as many electrons and the same conductivity or Seebeck coefficient. Those are of the electrons alone, and count the undoped crystal's own among them.", "The values without an axis are for grains of all orientations side by side.", "While one sign of carrier conducts, the coefficient depends on how the relaxation time changes with energy, and not on its length. The second set of values has scattering in proportion to the density of states, which in doped crystals missed measurements by more, nearly always falling short, and sometimes had the wrong sign.", "Doping only moves the Fermi level in the static crystal's bands, which is crude at 10²¹ per cm³. Phonon drag and polarons are left out, and whether the crystal can be so doped or so heated isn't calculated."], "caution": "Some of these results are doubtful; see the notes after them.", "values": {"net_doping_per_cm3": [1e+18, 1e+19, 1e+20, 1e+21], "seebeck_coefficient_microvolt_per_K": {"300 K": [-363, -181, -63, -56], "600 K": [-146, -242, -139, -92], "900 K": [-99, -138, -198, -116]}, "seebeck_coefficient_with_scattering_by_density_of_states_microvolt_per_K": {"300 K": [-301, -124, -15, 10], "600 K": [-244, -192, -45, 30], "900 K": [-170, -164, -88, 22]}, "seebeck_coefficient_by_axis_microvolt_per_K": {"a": {"300 K": [-366, -184, -64, -49], "600 K": [-189, -253, -139, -81], "900 K": [-143, -172, -196, -104]}, "b": {"300 K": [-371, -190, -73, -91], "600 K": [-97, -249, -165, -128], "900 K": [-97, -144, -236, -148]}, "c": {"300 K": [-359, -177, -58, -52], "600 K": [-118, -230, -131, -88], "900 K": [-58, -101, -186, -116]}}, "conductivity_over_relaxation_time_1e18_per_ohm_m_s": {"300 K": [0.083, 0.78, 5.7, 27], "600 K": [0.35, 0.72, 5.0, 26], "900 K": [1.5, 1.6, 4.2, 24]}, "conductivity_over_relaxation_time_by_axis_1e18_per_ohm_m_s": {"a": {"300 K": [0.11, 1.0, 8.0, 37], "600 K": [0.45, 0.98, 6.9, 35], "900 K": [1.9, 2.1, 5.7, 31]}, "b": {"300 K": [0.024, 0.23, 2.0, 12], "600 K": [0.12, 0.24, 1.8, 14], "900 K": [0.6, 0.64, 1.7, 13]}, "c": {"300 K": [0.11, 1.0, 7.1, 32], "600 K": [0.47, 0.94, 6.1, 30], "900 K": [2.0, 2.1, 5.1, 27]}}, "undoped_seebeck_coefficient_microvolt_per_K": {"300 K": -174, "600 K": -111, "900 K": -94}, "undoped_seebeck_coefficient_with_scattering_by_density_of_states_microvolt_per_K": {"300 K": -396, "600 K": -246, "900 K": -171}, "undoped_seebeck_coefficient_by_axis_microvolt_per_K": {"a": {"300 K": -220, "600 K": -161, "900 K": -139}, "b": {"300 K": -53, "600 K": -52, "900 K": -91}, "c": {"300 K": -160, "600 K": -80, "900 K": -53}}, "undoped_conductivity_over_relaxation_time_1e18_per_ohm_m_s": {"300 K": 0.0066, "600 K": 0.33, "900 K": 1.5}, "undoped_conductivity_over_relaxation_time_by_axis_1e18_per_ohm_m_s": {"a": {"300 K": 0.0084, "600 K": 0.42, "900 K": 1.9}, "b": {"300 K": 0.0022, "600 K": 0.12, "900 K": 0.59}, "c": {"300 K": 0.0091, "600 K": 0.44, "900 K": 1.9}}, "undoped_carriers_of_each_sign_per_cm3": {"300 K": 5.4e+16, "600 K": 3.7e+18, "900 K": 2.3e+19}, "fermi_level_above_the_conduction_band_bottom_eV": {"300 K": [-0.04, 0.03, 0.17, 0.39], "600 K": [-0.08, -0.02, 0.13, 0.36], "900 K": [-0.06, -0.04, 0.08, 0.33]}, "conductivity_mass_in_electron_masses": {"300 K": [0.34, 0.36, 0.49, 1.0], "600 K": [0.44, 0.45, 0.57, 1.1], "900 K": [0.63, 0.63, 0.71, 1.2]}, "seebeck_mass_in_electron_masses": {"300 K": [0.37, 0.38, 0.46, 1.9], "600 K": [0.45, 0.46, 0.59, 1.6], "900 K": [0.67, 0.68, 0.79, 1.4]}, "highest_power_factor_over_relaxation_time_1e10_W_per_m_K2_s": {"300 K": 8.7, "600 K": 22, "900 K": 32}, "doping_at_that_power_factor_per_cm3": {"300 K": 1e+21, "600 K": 1e+21, "900 K": 1e+21}, "seebeck_coefficient_at_that_power_factor_microvolt_per_K": {"300 K": -56, "600 K": -92, "900 K": -116}, "with_a_coefficient_of_at_least_100_microvolt_per_K": {"highest_power_factor_over_relaxation_time_1e10_W_per_m_K2_s": {"300 K": 2.7, "600 K": 19}, "doping_at_that_power_factor_per_cm3": {"300 K": 2e+19, "600 K": 6e+20}, "seebeck_coefficient_at_that_power_factor_microvolt_per_K": {"300 K": -140, "600 K": -100}}, "gap_of_these_bands_eV": 0.27}, "structure": {"cell": {"a": 7.838, "b": 15.394, "c": 7.002}, "sites": [["Ba", "4a", 0, 0, 0.25], ["Ba", "8j", 0.1869, 0.3193, 0], ["Mg", "4b", 0.5, 0, 0.25], ["Ge", "8j", 0.2081, 0.6077, 0]], "relaxed_in": "r²SCAN", "starting_structure": "a calculated one from the Alexandria database"}, "ground_state": {"method": "r²SCAN", "program": "dft", "energy_above_hull_meV_per_atom": 74, "magnetic_order": "none"}, "notes_on_the_results": {"notes": ["The undoped crystal's own electrons and holes change the coefficient by 10 μV/K or more up to 10¹⁹ per cm³ at 600 K and up to 10²⁰ at 900 K, and the second set's often at heavier doping and lower temperature too. Those values hang on the gap, and on giving electrons and holes the same relaxation time. r²SCAN usually makes a gap too narrow. HSE06 gives these bands a gap of 0.46 eV.", "The bands have a gap of 0.27 eV, against a gap of 0.27 eV without spin–orbit coupling.", "Within 0.3 eV of their bottom, the conduction bands have minima at Γ (one valley), at Γ (one valley, 0.25 eV higher) and at a point near k = (0.2, 1, 0) (2 valleys, 0.27 eV higher). Here k is in the reciprocal axes of the conventional cell. Valleys with a barrier of under 15 meV between them count as one.", "The highest power factor is sought among the dopings of 10¹⁷ to 10²¹ per cm³ that give the coefficient the carriers' own sign, and leave the Fermi level within 0.5 eV of the gap. At 300, 600 and 900 K it is still rising at one of those limits. At 300 and 600 K its coefficient is under 100 μV/K in size, so the carriers' own conduction of heat would leave a poor thermoelectric.", "The remaining notes are on the crystal's structure and ground state.", "In r²SCAN, a gap as narrow as this crystal's is often half the real one, or less."]}, "run_times": {"this_property": ["r²SCAN+SOC single point with band energies, 3 runs (12 atoms, 48 k-points): from 29 s (bands at 22 k-points) to 67 s (bands at 60 k-points) on 16 vCPUs (Intel Xeon), summing to 2.5 min.", "BoltzTraP2, band interpolation and Boltzmann transport (12 atoms, 15 bands, 144 irreducible k-points): 4 s on 4 vCPUs (AMD EPYC).", "BoltzTraP2, band interpolation and search for valleys (12 atoms, 15 bands, 144 irreducible k-points): 2 s on 4 vCPUs (AMD EPYC).", "Together these used 41 vCPU-minutes."]}}